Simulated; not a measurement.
{"formula": "LaMgB3O7", "space_group": "Cmme", "property": "large polarons", "method": {"name": "r²SCAN, by Fröhlich's model and Feynman's solution of it, from the band masses, the Born charges and the vibrations at Γ", "program": "dft", "known_error": "In our tests on six simple semiconductors and halides, the electrons' coupling lay within 20% of the value that follows from measurements in five (listed by Devreese, arXiv:cond-mat/0004497) and was half of it in CuCl (whose measured phonon we took from memory), and holes, edges of d or f bands and compounds of Pb, Bi or Po weren't tested."}, "notes": ["Masses are in electron masses, at the polar phonons' energy from each band edge, and α is the Fröhlich coupling. The model leaves out short-range forces, which can trap a carrier whatever its α.", "Here k is in the reciprocal vectors of the cell that is given.", "The remaining notes are on the crystal's structure and ground state.", "The gap in r²SCAN is typically 20 to 30% too narrow, by our tests."], "caution": "Some of these results are doubtful; see the notes after them.", "values": {"electron_frohlich_coupling": null, "electron_polaron_binding_meV": null, "electron_polaron_mass_m_e": null, "hole_frohlich_coupling": null, "hole_polaron_binding_meV": null, "hole_polaron_mass_m_e": null, "mean_longitudinal_polar_phonon_meV": 69}, "structure": {"cell": {"a": 8.055, "b": 11.858, "c": 4.594}, "sites": [["La", "4e", 0.25, 0.25, 0], ["Mg", "4c", 0, 0, 0], ["B", "4b", 0.25, 0, 0.5], ["B", "8m", 0, 0.135, 0.4589], ["O", "4g", 0, 0.25, 0.3239], ["O", "8m", 0, 0.1385, 0.7629], ["O", "16o", 0.1476, 0.0755, 0.3158]], "relaxed_in": "r²SCAN", "starting_structure": "a guess, made by putting other elements into another crystal's structure, and relaxing or resizing it with learned potentials"}, "ground_state": {"method": "r²SCAN", "program": "dft", "energy_above_hull_meV_per_atom": 1, "magnetic_order": "none"}, "notes_on_the_results": {"notes": ["ε∞ is 3.38 and ε₀ is 12.7, and 1/ε∞ − 1/ε₀, as a mean over directions, is 0.215. The longitudinal polar modes that screen most lie between 24 and 160 meV. One mean stands for them only roughly.", "Electrons, at Γ: the conductivity mass is 0.81, and α uses ⟨√m⟩² = 4.6. Summed over the polar modes, α is 7.00, and with a mean phonon of 70 meV the length √(ħ/2mω) is 3.5 Å. The polaron is bound by 565 meV, and its mass is 6.1. With the band's anisotropy, the coupling is taken to add to the polaron's mass as α = 6.15 would in a round band. By direction and band, the masses run from about 0.86 to 22 or more, so one mass stands for them only roughly. The polaron's binding and mass are unsure, since so strongly coupled a carrier may well trap itself and hop, which a large polaron's model doesn't describe. None of these numbers for the electrons counts as a value, since in some directions their band turns back short of the energy at which its mass is fitted, which can make the conductivity mass several times too light, and since in r²SCAN another valley at a point near k = (0.49, 0, 0), or a flat stretch of the band, lies within 0.05 eV of their edge, and the model leaves that out.", "Holes, at a point near k = (0.22, 0, 0): the conductivity mass is 4.5, and α uses ⟨√m⟩² = 5.5. Summed over the polar modes, α is 7.74, and with a mean phonon of 68 meV the length √(ħ/2mω) is 3.2 Å. The polaron is bound by 630 meV, and its mass is 360. With the band's anisotropy, the coupling is taken to add to the polaron's mass as α = 9.40 would in a round band. By direction and band, the masses run from about 1.9 to 10 or more, so one mass stands for them only roughly. The polaron's binding and mass are unsure, since so strongly coupled a carrier may well trap itself and hop, which a large polaron's model doesn't describe. None of these numbers for the holes counts as a value, since in r²SCAN another valley at the zone-boundary point k = (0, 1, 0), or a flat stretch of the band, lies within 0.05 eV of their edge, and the model leaves that out."]}, "run_times": {"this_property": ["r²SCAN DFPT Γ-point phonons, permittivity and Born charges with their ground state (24 atoms, 54 k-points, further k-points of its own for the field's response): 37 s on 16 vCPUs (AMD EPYC).", "r²SCAN single point with band energies, 2 runs (24 atoms, 54 k-points): 7 s (bands at 99 k-points) and 8 s (bands at 56 k-points) on 16 vCPUs (AMD EPYC).", "r²SCAN single point with band energies, 5 runs (24 atoms, 54 k-points): from 5 s (bands at 1 k-point) to 7 s (bands at 7 k-points) on 4 vCPUs (AMD EPYC), summing to 29 s.", "Together these used 16 vCPU-minutes."]}}